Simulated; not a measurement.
{"formula": "LiWO3", "space_group": "C2/m", "property": "effective masses", "method": {"name": "r²SCAN+U without spin–orbit coupling or phonons, as the bare bands' conductivity masses, averaged over each edge's carriers at 300 K", "program": "The DFT code and BoltzTraP2 26.3.1", "known_error": "We have no test on bands as narrow as its electrons', whose masses depend strongly on the functional and the U, and whose real carriers often hop as small polarons."}, "notes": ["A carrier's mass is the harmonic mean over directions.", "The distance to the next band is the least at one k-point, among the states within 0.1 eV of the edge.", "Spin–orbit coupling on its heavy atoms can change the masses markedly.", "Coordinates of k are in the reciprocal axes of the conventional cell.", "The remaining notes are on the crystal's structure and ground state.", "A U works against bonds between atoms of Mo or W, and favours moments in their place. There are such bonds in this crystal, whose energy above the hull may therefore be much too high, unless the competing phases have them too.", "In our tests on oxides, the gap in r²SCAN with a U missed measured ones by 0.5 eV on average, and was about as often too wide as too narrow."], "structure": {"cell": {"a": 5.123, "b": 8.638, "c": 5.471, "beta": 110.61}, "sites": [["Li", "4i", 0.1578, 0, 0.3623], ["W", "4g", 0, 0.3509, 0], ["O", "4i", 0.2558, 0, 0.7424], ["O", "8j", 0.233, 0.3238, 0.8016]], "relaxed_in": "r²SCAN+U (U = 3 eV on W)", "starting_structure": "a calculated one from the Alexandria database"}, "values": {"electron_mass_mₑ": 5.5, "electron_masses_by_direction_mₑ": {"along b": 3.9, "at 6° from a": 4.0, "at 6° from the normal to the ab plane": 27}, "electron_density_of_states_mass_mₑ": 13, "effective_density_of_conduction_states_at_300_K_per_cm3": 1.2e+21, "conduction_bottom_at": "zone-boundary point k = (0.5, 0.5, −0.5)", "distance_to_the_next_conduction_band_eV": 0.6, "hole_mass_mₑ": 2.3, "hole_masses_by_direction_mₑ": {"at 7° from [101]": 1.5, "along b": 1.9, "at 3° from [10−1]": 8.3}, "hole_density_of_states_mass_mₑ": 2.8, "effective_density_of_valence_states_at_300_K_per_cm3": 1.1e+20, "valence_top_at": "zone-boundary point k = (0, 0, 0.5)", "distance_to_the_next_valence_band_eV": 1.91}, "ground_state": {"method": "r²SCAN+U", "program": "dft", "energy_above_hull_meV_per_atom": 58, "magnetic_order": "none"}, "run_times": {"this_property": ["r²SCAN+U single point with band energies, 5 runs (10 atoms, 360 k-points): from 6 s (bands at 300 k-points) to 20 s (bands at 320 k-points) on 16 vCPUs, summing to 62 s.", "BoltzTraP2, band interpolation and Boltzmann transport (10 atoms, 2 bands, 463 irreducible k-points): 7 s on 4 vCPUs (Intel Xeon).", "Together these used 17 vCPU-minutes."]}}